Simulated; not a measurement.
{"fragment": "ring-C6", "formula": "C6", "abbreviations": {"ring-C6": "a ring of bare carbon atoms, C6"}, "face": "δ-Ni₂Si(100)", "about": "Part of a survey of atoms and small clusters of C, B, Si and P, some with N or O, which a precursor or co-reactant might leave in the thermal atomic layer deposition of Ni2Si on itself. The slab was cut from the crystal at rev-vdW-DF2's lattice (a = 5.016, b = 3.715, c = 7.040 Å), and is 6.9 Å thick, with its lowest 44% of atoms held and Ni outermost. In rev-vdW-DF2 it had the lowest surface energy, by only 1 to 3%, of 57 endings of 9 low-index faces that aren't polar, each in its smallest cell, at chemical potentials midway between those of the film's equilibria with its two neighbouring solids. In rev-vdW-DF2's tests of this slab with Cl, CO and an adatom, a finer k-mesh than the energies' moved an energy of adsorption by up to 0.007 eV (0.5%), a wider cell (where the site was the same) by 0.009 eV (0.7%), and more held layers by 0.07 eV (5.0%), where the percentages are of those energies' mean size. The film is taken to be this form of the crystal, though it may grow in another, or be amorphous.", "method": "Plane-wave PAW DFT. rev-vdW-DF2 made the structures and vibrations, from starts that learned potentials proposed, and r²SCAN+rVV10, optB88-vdW and RPBE are single points on those structures. optB88-vdW is close kin to rev-vdW-DF2, so their agreement shows little, and RPBE has no dispersion, so it binds large fragments too weakly. A star marks what is adsorbed. Each fragment is alone in its cell on a clean face, where a film that grows is crowded and rough. Energies are electronic, with no zero-point energy unless they say so. The slab is Ni48Si24, with its lowest 32 atoms held, in a cell of 1.05 nm² by 22.5 Å, with a dipole correction. Its k-mesh is 2×2 shifted for structures and 3×3 for energies, which are extrapolated from a Gaussian smearing of 0.2 eV. Each energy had a search for lower electronic states. rev-vdW-DF2's also tested for a magnet, and the other methods have spin only where it found one. Free molecules and solids were relaxed in rev-vdW-DF2 too, in cells and meshes of their own, and each method has one cutoff for them and the slab. Atoms count as bonded within 1.22 times the sum of their covalent radii plus 0.1 Å, and hollows of different stacking aren't told apart. Wavenumbers are with the slab held still, so by the reduced mass the stretch of a bond to one of its atoms is too low, by up to about half where that atom is much the lighter.", "search": "The learned potential PET-MAD relaxed 112 starts, which were made by docking it at random sites. It then tried 96 changes to the lowest. Another learned potential relaxed 144 more starts. DFT relaxed 5 of the proposed structures.", "known_errors": ["Against 9 binding energies of H, O and small molecules on Ru, Rh and Ir, derived from measurements, the mean absolute error was 0.33 eV (29% of the mean size) in rev-vdW-DF2, 0.49 (43%) in r²SCAN+rVV10, 0.33 (29%) in optB88-vdW and 0.29 (25%) in RPBE. In rev-vdW-DF2, all of them were too strong. RPBE's error is mostly that of NH₃ and two alkanes, which it binds too weakly or not at all. In rev-vdW-DF2, 7 differences between them of over 0.2 eV (0.61 on average) were 25% off, and 100% had the right sign. So rev-vdW-DF2 missed our pass mark (0.2 eV and 25%, with differences under 50% off and 85% right in sign). Trends between faces are barely tested. No measured case had a halogen, a precursor or a large ligand, or was on Mo or a compound.", "No measured case had B, Si, P, a bare cluster or a C–C scission, and the error in an energy of formation grows with each atom.", "A random 75 early fragments were searched again, about three times as hard and from another seed. In rev-vdW-DF2 that found a state over 0.1 eV lower (3% of a mean formation energy) in 6 of them, by at most 0.8 eV. The larger ones among them had had about 50 to 65 starts on PET-MAD, where later ones have 112."], "formation_energy_eV": {"reaction": "6 CH4(g) → ring-C6* + 12 H2(g)", "rev-vdW-DF2": 12.84, "r²SCAN+rVV10": 14.03, "optB88-vdW": 12.94, "RPBE": 14.67, "range": "1.83 eV, 13% of their mean size (1.19 eV without RPBE)", "signs": "agree"}, "formation_energy_per_atom_eV": {"rev-vdW-DF2": 2.14, "r²SCAN+rVV10": 2.34, "optB88-vdW": 2.16, "RPBE": 2.45}, "in_rev-vdW-DF2": {"bonded": "C to 1 Ni and 1 Si (×2); C to 1 Ni (×4)", "bonds_to_the_slab_Å": {"C1–Si(s)": [1.95], "C1–Ni(s)": [2.15], "C2–Ni(s)": [1.92], "C3–Ni(s)": [1.95], "C4–Ni(s)": [1.95], "C5–Ni(s)": [1.92], "C6–Si(s)": [1.95], "C6–Ni(s)": [2.15]}, "own_bonds_Å": {"C1–C2": 1.39, "C2–C3": 1.38, "C3–C4": 1.46, "C4–C5": 1.38, "C1–C6": 1.54, "C5–C6": 1.39}, "bader_charge_e": -2.04, "bader_charges_e": {"C1": -0.63, "C2": -0.23, "C3": -0.16, "C4": -0.16, "C5": -0.23, "C6": -0.63}, "work_function_eV": {"clean": 4.95, "with_it": 5.28}, "d_band_centre_of_the_bonded_atoms_when_clean_eV": -1.48, "largest_move_of_a_slab_atom_Å": 0.64, "wavenumbers_cm-1": "189 212 266 344 357 430 464 479 540 595 609 719 749 896 1047 1092 1306 1358", "poses_and_their_eV_above_it_on_the_structures_mesh": [["C to 1 Ni and 1 Si (×2); C to 1 Ni (×4)", 0.0], ["C to 2 Ni and 1 Si (×2); C to 1 Ni and 1 Si (×2); C to 1 Ni (×2)", 0.05], ["C to 1 Ni and 1 Si (×2); C to 2 Ni and 1 Si (×2); C to 1 Ni (×2)", 0.05], ["C to 1 Ni and 1 Si (×4); C to 1 Ni (×2)", 0.12], ["C to 2 Ni (×2); C to 1 Ni (×4)", 0.24]], "structure_Å": "C1 0.00 0.00 0.76; C2 -0.44 -1.25 1.18; C3 -1.71 -1.75 1.33; C4 -2.77 -0.75 1.33; C5 -2.34 0.55 1.18; C6 -1.12 1.06 0.76; Si(s) 1.53 0.29 -0.40; Ni(s) -0.01 -1.61 -0.66; Ni(s) -1.75 -3.27 0.11; Ni(s) -4.29 -0.86 0.11; Ni(s) -2.72 0.96 -0.66; Si(s) -0.91 2.61 -0.40"}, "run_times": ["a search for a fragment's poses with the learned potential PET-MAD (78 atoms): 495 s on 16 vCPUs (AMD EPYC).", "relaxations with a learned potential, and not DFT (78 atoms): 16 s on one shared H100.", "rev-vdW-DF2 relaxation of a slab, 6 runs (72 to 78 atoms): 23 to 170 s each on 16 vCPUs (AMD EPYC, Intel Xeon).", "rev-vdW-DF2 single point on a slab, with a search for lower electronic states, 4 runs (72 to 78 atoms): 21 to 785 s each on 16 vCPUs (AMD EPYC, Intel Xeon).", "r²SCAN+rVV10 single point on a slab, with a search for lower electronic states, 2 runs (72 to 78 atoms): 89 to 152 s each on 16 vCPUs (AMD EPYC).", "optB88-vdW single point on a slab, with a search for lower electronic states, 2 runs (72 to 78 atoms): 32 to 45 s each on 16 vCPUs (AMD EPYC).", "RPBE single point on a slab, with a search for lower electronic states, 2 runs (72 to 78 atoms): 26 to 31 s each on 16 vCPUs (AMD EPYC).", "rev-vdW-DF2 force constants of an adsorbate by finite differences in the DFT code (78 atoms): 453 s on 16 vCPUs (AMD EPYC)."]}